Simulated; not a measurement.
{"formula": "RbHoSiSe4", "space_group": "P2_1/m", "property": "Bader charges", "method": {"name": "r²SCAN+rVV10, with Bader's analysis of the density", "program": "our DFT code", "known_error": "In our tests on ten compounds of lanthanides with 4f in the core, our DFT code's charge on the lanthanide was 0.03 to 0.08 e higher than VASP's, and no other element's differed by more."}, "notes": ["A Bader charge is not an oxidation state: in a salt it's usually smaller, and in an alloy it also counts how the atoms share the space.", "Our own script averages the atoms' charges, and gives any maximum of the density on a bond between two like atoms of a non-metal or metalloid to those atoms.", "The remaining notes are on the crystal's structure and ground state.", "Ho is calculated as trivalent, with its 4f electrons held in the core, so their moment and levels are left out. Its PAW file is pslibrary's, regenerated with an added f projector that was set by agreement with VASP.", "The gap in r²SCAN+rVV10 is usually too narrow, but the 4f levels that are left out, above all Pr's and Tb's, can really lie inside a wide gap, and make the real one narrower still."], "structure": {"cell": {"a": 6.559, "b": 6.903, "c": 9.181, "beta": 108.85}, "sites": [["Rb", "2e", 0.2492, 0.25, 0.441], ["Ho", "2e", 0.2712, 0.25, 0.9494], ["Si", "2e", 0.7171, 0.25, 0.8296], ["Se", "2e", 0.911, 0.25, 0.6684], ["Se", "2e", 0.9303, 0.25, 0.0769], ["Se", "4f", 0.4856, 0.5052, 0.7913]], "relaxed_in": "r²SCAN+rVV10", "starting_structure": "a calculated one from the Alexandria database"}, "values": {"mean_charges_e": {"Rb": 0.83, "Ho": 1.92, "Si": 2.28, "Se": -1.26}, "mean_basin_volumes_Å3": {"Rb": 28.5, "Ho": 16.4, "Si": 7.5, "Se": 36.0}}, "ground_state": {"method": "r²SCAN+rVV10", "program": "our DFT code", "energy_above_hull_meV_per_atom": 0, "magnetic_order_without_4f_moments": "none"}, "run_times": {"this_property": ["Our DFT code, r²SCAN+rVV10 single point with Bader charges (14 atoms, 96 k-points): 23 s on 16 vCPUs (Intel Xeon)."]}}